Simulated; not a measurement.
{"material": "amorphous SiO₂/largely crystalline HfO₂ with an oxide layer of 50% Al and 50% Sn", "family": "dipole layers between amorphous silica and largely crystalline hafnia", "design": {"dopant": "Al", "codopant": "Sn", "share": 50}, "added_cations_1e14_per_cm2": {"Al": 3.63, "Sn": 3.63}, "method": "Learned potentials made this structure. NEP89 quenched the two films, and PET-MAD relaxed them, and then, with every mass set to 25 u, melted the middle of the stack at 5000 K, held it at 3200 K for 4.5 ps, cooled it to 1400 K in 9 ps and then to 100 K, and relaxed it. r²SCAN at 500 eV (PAW, Γ point, dipole correction) then relaxed it for up to 12 steps, towards 0.12 eV/Å. Atoms tagged 0 stayed where the potentials put them, and those tagged 2 moved as one body. The undoped stacks' and crystalline oxides' values were calculated beforehand in the DFT code, with the same PAW files. A threshold shift is the vacuum step of a blank, which is the same stack with a layer of HfO₂, less this stack's.", "check_against_measurements": "This method missed its check: for six elements, differences between mean shifts were 0.32 V off, where 0.25 was allowed and predicting no change gives 0.44. That supports a large change's direction, and not its size. The other quantities are unchecked. Measured with Al alone, in other stacks: +40 mV for each 10¹⁴/cm² (Suarez-Segovia et al., IEEE Electron Device Letters), and +0.12 V for 0.56 nm of its oxide (Zheng et al., IEEE Transactions on Electron Devices, 2022). No measured shift was compared for Sn.", "limits": "There is no silicon channel, gate metal or fixed charge, and the layer was put at the interface by hand. The potentials have no explicit long-range electrostatics. PET-MAD's energies favour large dipoles more than r²SCAN's do, so it probably exaggerates differences between layers. The slab's free faces can set its gap. The melt's height is fixed by an assumed volume for each oxide, which the added thickness mostly repeats.", "note": "This is one small glass. Its step scatters from glass to glass by 0.6 to 1.2 V, depending on the layer, so only the mean of many is a prediction. A state's shares are as the DFT code divides it among the atoms, and another division would give other shares.", "zero_of_the_shifts": "The blank only adds HfO₂ to HfO₂, which should shift nothing, yet its vacuum step lies 0.26 ± 0.05 V from that of the stack with no layer, for an unknown cause. So the zero of these shifts is unsure by about that much, and those from the blank were mostly more negative than the measured ones.", "threshold_shift_of_all_cells_V": {"mean": 0.034, "standard_error": 0.079, "cells": 118, "mean_from_the_stack_with_no_layer": 0.298}, "r2SCAN": {"vacuum_step_hafnia_less_silica_eV": -0.755, "slab_gap_eV": 3.426, "highest_filled_state_shares": {"Si": 0.01, "O": 0.95, "Hf": 0.03, "Sn": 0.01, "Al": 0.01}, "lowest_empty_state_shares": {"Si": 0.1, "O": 0.6, "Hf": 0.01, "Sn": 0.28, "Al": 0.01}, "threshold_shift_V": -1.11, "largest_force_left_eV_per_angstrom": 0.075, "dopants": {"Al": {"effective_coordination_number": 3.89, "oxygen_bond_angstrom": 1.756, "share_of_its_oxygens_on_Si": 0.36, "share_of_its_oxygens_on_Hf": 0.43}, "Sn": {"effective_coordination_number": 4.32, "oxygen_bond_angstrom": 1.981, "share_of_its_oxygens_on_Si": 0.79, "share_of_its_oxygens_on_Hf": 0.05}}, "Si_O_Si_bridges": 40, "oxygens_on_one_Si": 16, "O_O_bonds": 0}, "structure_from_the_learned_potentials": {"cell_angstrom": [10.5, 10.5, 29.0], "elements": "Si O O O O Si O Si O O O O O O O O Si O O O O Si Si O Si Si Si Si O O O O O O O O O Si O O O Si Si O O O Si O Si Si Si Si O O Si O O O O O O O Si Si O O Si Si O Si O O O O O O O Hf O O O O O O Hf Hf Hf Hf Hf Hf Hf O O Hf Hf Hf Hf Hf Hf Hf Hf Hf Hf O O O O O Hf O O O Hf O O Hf O O O O O O O O O O O O O Hf O O Hf O O O O O Hf O O O O O O O Sn O Al O O O Al O O Sn O Sn O O Sn O O Al Al O", "tags": "0000011001100101111111111000100010000001101111100111010010010100111111102211121211121211122221211111122122122111212211122212221222112222111221121111111111111111111111", "positions_angstrom": [[9.438, 1.567, 7.356], [3.667, 6.087, 7.516], [10.252, 8.343, 5.736], [7.912, 2.169, 7.509], [0.241, 3.894, 8.638], [3.653, 4.982, 13.137], [7.971, 0.411, 10.628], [0.986, 3.529, 7.264], [6.335, 0.138, 7.271], [6.891, 5.509, 11.428], [5.516, 0.428, 11.488], [3.45, 8.221, 9.039], [4.907, 9.695, 5.379], [0.14, 0.942, 11.331], [9.073, 8.654, 8.235], [9.379, 3.04, 16.683], [0.849, 4.955, 12.118], [6.688, 3.894, 15.593], [2.619, 1.155, 11.957], [4.446, 5.879, 12.026], [3.827, 3.42, 12.803], [5.619, 6.481, 11.132], [7.092, 2.851, 14.441], [3.31, 8.015, 15.532], [10.059, 4.898, 9.7], [6.342, 1.71, 7.626], [2.511, 9.424, 8.449], [1.383, 8.343, 5.939], [4.526, 9.707, 13.35], [2.467, 2.821, 7.387], [5.47, 8.047, 7.319], [5.261, 2.635, 6.81], [6.763, 2.801, 11.219], [9.355, 0.16, 6.576], [1.267, 4.969, 6.59], [10.402, 2.577, 6.5], [9.43, 6.233, 8.976], [3.481, 10.419, 5.791], [10.253, 1.352, 8.75], [1.836, 10.409, 9.502], [5.344, 6.482, 9.517], [2.72, 5.62, 6.269], [1.604, 0.992, 15.161], [7.84, 3.714, 13.236], [8.941, 4.137, 10.622], [5.697, 8.087, 11.51], [1.178, 1.801, 12.282], [7.583, 8.795, 5.991], [6.082, 9.27, 6.456], [6.632, 1.324, 10.608], [5.747, 9.461, 12.338], [9.293, 7.798, 9.552], [2.229, 6.995, 5.506], [10.22, 9.225, 10.241], [9.071, 9.065, 6.647], [2.196, 9.582, 5.221], [8.206, 6.305, 15.214], [1.453, 8.596, 7.545], [3.56, 4.339, 5.603], [8.35, 7.835, 10.846], [3.37, 10.364, 7.431], [0.771, 5.5, 10.588], [4.518, 7.212, 8.328], [3.714, 2.834, 6.29], [10.013, 9.42, 13.371], [0.276, 7.714, 15.242], [10.17, 9.179, 14.982], [7.653, 4.095, 11.652], [0.878, 1.616, 13.858], [0.306, 0.269, 9.863], [5.947, 1.656, 9.187], [3.457, 1.497, 5.36], [0.296, 9.81, 21.753], [3.8, 2.036, 21.961], [9.038, 5.992, 19.946], [1.679, 2.155, 16.281], [3.787, 8.608, 18.216], [7.298, 0.564, 23.342], [5.473, 3.449, 20.152], [7.294, 9.81, 21.754], [3.875, 3.412, 18.147], [7.133, 3.313, 18.292], [0.986, 3.82, 18.068], [5.546, 6.971, 23.772], [7.33, 4.796, 19.62], [3.798, 0.562, 23.34], [8.872, 2.136, 18.306], [7.257, 9.952, 19.632], [1.956, 7.473, 18.413], [2.047, 8.401, 22.237], [9.047, 3.154, 22.257], [9.045, 4.528, 23.726], [2.048, 1.714, 23.777], [9.082, 7.399, 18.469], [5.547, 8.401, 22.237], [0.248, 10.156, 19.652], [2.139, 2.113, 18.476], [5.466, 2.157, 18.527], [5.492, 7.486, 18.224], [3.745, 4.809, 19.571], [3.8, 10.032, 19.654], [7.296, 5.821, 23.352], [3.796, 5.821, 23.351], [4.016, 5.298, 14.649], [9.046, 6.97, 23.772], [5.545, 9.775, 23.704], [5.546, 8.66, 20.096], [2.045, 4.528, 23.726], [5.548, 3.153, 22.258], [8.879, 0.627, 19.816], [7.644, 5.904, 17.87], [2.08, 0.657, 19.928], [0.296, 5.82, 23.35], [5.803, 1.877, 14.073], [3.795, 4.561, 21.772], [0.298, 0.564, 23.34], [3.822, 0.914, 18.089], [7.271, 8.52, 18.156], [8.791, 9.354, 15.826], [0.296, 4.562, 21.771], [5.546, 4.529, 23.726], [7.297, 4.563, 21.771], [2.034, 8.663, 20.087], [0.297, 2.039, 21.962], [9.05, 9.773, 23.705], [2.046, 6.97, 23.77], [0.261, 1.223, 18.324], [3.797, 7.284, 21.955], [0.296, 7.284, 21.954], [9.047, 8.4, 22.237], [2.081, 6.021, 19.87], [9.146, 3.451, 19.93], [2.049, 3.153, 22.257], [9.048, 1.713, 23.779], [7.296, 7.284, 21.954], [7.299, 2.039, 21.963], [0.813, 4.746, 15.296], [5.611, 0.698, 19.89], [0.347, 4.876, 19.641], [5.55, 1.713, 23.779], [2.048, 9.776, 23.706], [5.515, 5.939, 19.521], [9.006, 8.642, 20.102], [3.792, 9.809, 21.752], [0.897, 3.34, 11.959], [7.215, 0.823, 17.731], [4.166, 1.496, 13.107], [5.639, 6.58, 16.402], [7.045, 5.502, 16.179], [5.545, 9.708, 15.985], [2.13, 5.493, 12.88], [7.177, 9.579, 13.09], [0.499, 3.516, 16.407], [3.157, 0.564, 14.841], [0.254, 8.765, 18.189], [10.01, 6.004, 14.69], [2.122, 3.414, 20.156], [8.78, 9.526, 11.877], [10.016, 5.57, 12.791], [0.775, 10.204, 15.606], [7.252, 0.05, 15.759], [0.254, 6.284, 18.082], [3.428, 6.146, 17.678], [3.922, 6.437, 15.913], [4.074, 9.466, 15.071], [8.073, 1.607, 14.897]]}, "structure_after_r2SCAN": {"cell_angstrom": [10.5, 10.5, 29.0], "elements": "Si O O O O Si O Si O O O O O O O O Si O O O O Si Si O Si Si Si Si O O O O O O O O O Si O O O Si Si O O O Si O Si Si Si Si O O Si O O O O O O O Si Si O O Si Si O Si O O O O O O O Hf O O O O O O Hf Hf Hf Hf Hf Hf Hf O O Hf Hf Hf Hf Hf Hf Hf Hf Hf Hf O O O O O Hf O O O Hf O O Hf O O O O O O O O O O O O O Hf O O Hf O O O O O Hf O O O O O O O Sn O Al O O O Al O O Sn O Sn O O Sn O O Al Al O", "tags": "0000011001100101111111111000100010000001101111100111010010010100111111102211121211121211122221211111122122122111212211122212221222112222111221121111111111111111111111", "positions_angstrom": [[9.438, 1.567, 7.356], [3.667, 6.087, 7.516], [10.252, 8.343, 5.736], [7.912, 2.169, 7.509], [0.241, 3.894, 8.638], [3.731, 5.105, 13.173], [8.007, 0.486, 10.639], [0.986, 3.529, 7.264], [6.335, 0.138, 7.271], [6.962, 5.595, 11.375], [5.569, 0.536, 11.527], [3.45, 8.221, 9.039], [4.907, 9.695, 5.379], [0.25, 1.044, 11.316], [9.073, 8.654, 8.235], [9.52, 3.205, 16.645], [0.95, 5.05, 12.075], [6.807, 4.044, 15.597], [2.746, 1.258, 11.929], [4.575, 6.007, 12.11], [3.895, 3.541, 12.84], [5.686, 6.576, 11.125], [7.179, 2.986, 14.445], [3.451, 8.161, 15.579], [10.1, 4.924, 9.7], [6.342, 1.71, 7.626], [2.511, 9.424, 8.449], [1.383, 8.343, 5.939], [4.59, 9.788, 13.364], [2.467, 2.821, 7.387], [5.47, 8.047, 7.319], [5.261, 2.635, 6.81], [6.793, 2.891, 11.181], [9.355, 0.16, 6.576], [1.267, 4.969, 6.59], [10.402, 2.577, 6.5], [9.43, 6.233, 8.976], [3.481, 10.419, 5.791], [10.253, 1.352, 8.75], [1.859, 10.422, 9.5], [5.352, 6.506, 9.522], [2.72, 5.62, 6.269], [1.724, 1.176, 15.145], [7.888, 3.818, 13.206], [9.005, 4.17, 10.64], [5.748, 8.204, 11.438], [1.302, 1.912, 12.238], [7.583, 8.795, 5.991], [6.082, 9.27, 6.456], [6.673, 1.4, 10.607], [5.789, 9.54, 12.335], [9.309, 7.802, 9.553], [2.229, 6.995, 5.506], [10.225, 9.288, 10.244], [9.071, 9.065, 6.647], [2.196, 9.582, 5.221], [8.35, 6.43, 15.17], [1.453, 8.596, 7.545], [3.56, 4.339, 5.603], [8.406, 7.852, 10.871], [3.37, 10.364, 7.431], [0.815, 5.589, 10.542], [4.518, 7.212, 8.328], [3.714, 2.834, 6.29], [10.074, 9.606, 13.328], [0.408, 7.887, 15.153], [10.28, 9.347, 14.931], [7.695, 4.174, 11.629], [1.035, 1.813, 13.831], [0.343, 0.315, 9.878], [5.957, 1.669, 9.188], [3.457, 1.497, 5.36], [0.456, 10.04, 21.755], [3.96, 2.266, 21.963], [9.195, 6.218, 19.959], [1.812, 2.327, 16.276], [3.939, 8.821, 18.228], [7.459, 0.794, 23.344], [5.62, 3.667, 20.15], [7.454, 10.04, 21.757], [4.026, 3.628, 18.149], [7.293, 3.512, 18.309], [1.101, 4.006, 18.069], [5.706, 7.2, 23.775], [7.499, 5.009, 19.621], [3.958, 0.792, 23.343], [9.038, 2.348, 18.308], [7.416, 10.161, 19.638], [2.112, 7.68, 18.434], [2.207, 8.631, 22.24], [9.207, 3.384, 22.259], [9.205, 4.758, 23.729], [2.208, 1.944, 23.779], [9.245, 7.602, 18.474], [5.707, 8.63, 22.239], [0.403, 10.363, 19.656], [2.29, 2.318, 18.486], [5.615, 2.38, 18.529], [5.639, 7.701, 18.217], [3.907, 5.021, 19.579], [3.957, 10.253, 19.66], [7.456, 6.05, 23.354], [3.956, 6.051, 23.354], [4.057, 5.426, 14.692], [9.206, 7.199, 23.775], [5.705, 10.005, 23.706], [5.704, 8.872, 20.086], [2.205, 4.758, 23.728], [5.708, 3.382, 22.26], [9.027, 0.85, 19.815], [7.848, 6.076, 17.851], [2.234, 0.878, 19.938], [0.456, 6.05, 23.353], [5.883, 2.019, 14.089], [3.955, 4.79, 21.774], [0.458, 0.794, 23.343], [3.971, 1.123, 18.097], [7.426, 8.717, 18.151], [8.918, 9.498, 15.808], [0.456, 4.792, 21.773], [5.706, 4.759, 23.728], [7.457, 4.792, 21.773], [2.186, 8.889, 20.089], [0.457, 2.269, 21.964], [9.21, 10.003, 23.708], [2.206, 7.2, 23.773], [0.417, 1.412, 18.325], [3.957, 7.514, 21.958], [0.456, 7.513, 21.956], [9.207, 8.629, 22.24], [2.239, 6.235, 19.884], [9.308, 3.674, 19.925], [2.209, 3.383, 22.26], [9.208, 1.942, 23.781], [7.456, 7.513, 21.957], [7.459, 2.268, 21.965], [0.984, 4.938, 15.319], [5.774, 0.916, 19.883], [0.505, 5.09, 19.645], [5.71, 1.943, 23.782], [2.208, 10.005, 23.708], [5.691, 6.152, 19.498], [9.166, 8.864, 20.096], [3.952, 10.039, 21.755], [1.036, 3.444, 11.865], [7.381, 1.013, 17.729], [4.258, 1.619, 13.114], [5.792, 6.717, 16.413], [7.209, 5.652, 16.187], [5.678, 9.876, 15.977], [2.226, 5.618, 12.824], [7.225, 9.625, 13.076], [0.64, 3.694, 16.408], [3.281, 0.732, 14.841], [0.414, 8.974, 18.187], [10.164, 6.154, 14.671], [2.28, 3.633, 20.152], [8.806, 9.579, 11.864], [10.126, 5.635, 12.79], [0.881, 10.382, 15.546], [7.392, 0.208, 15.814], [0.416, 6.49, 18.09], [3.591, 6.344, 17.712], [4.062, 6.579, 15.946], [4.19, 9.617, 15.098], [8.168, 1.74, 14.878]]}, "run_times": ["melt and quench of 2 cells with the learned potential PET-MAD, 64 runs (166 atoms): 2,218 to 4,771 s each on 4 vCPUs (AMD EPYC, Intel Xeon).", "r²SCAN relaxation, 128 runs (166 atoms): 93 to 1,556 s each on 16 vCPUs (AMD EPYC, Intel Xeon).", "HSE06 single point, 4 runs (166 atoms): 420 to 564 s each on 16 vCPUs (AMD EPYC)."]}